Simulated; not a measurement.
{"formula": "BiGa2Al(BO3)4", "space_group": "C2", "property": "vacancy", "of": {"defect": "O vacancy", "site": ["O", "4c", 0.0919, 0.8763, 0.3731], "charge": 0}, "method": {"name": "r²SCAN supercell, relaxed in a fixed cell", "program": "dft", "known_error": "In 25 pure metals the vacancy's energy was 0.3 eV from the measured one on average and up to 1.1 eV off, and O's in twelve oxides 0.8 eV and up to 1.9; no alloy or metallic compound was checked, and of magnetic compounds only two oxides, whose O vacancies were 0.3 and 0.9 eV too high."}, "notes": ["It is in a supercell of 120 atoms that repeats every 11.2 Å.", "In the compound the chemical potential of O is at most its element's, and wherever it is lower, the vacancy costs less by as much.", "Only the neutral defect was calculated, though in a crystal with a gap a charged one may cost less.", "An element's sites are numbered in the order in which the structure lists them.", "The values leave out spin–orbit coupling.", "The remaining notes are on the crystal's structure and ground state.", "With spin–orbit coupling a gap in r²SCAN is usually too narrow, so it needn't be nearer the real one than the gap without."], "values": {"formation_energy_with_its_atom_put_in_its_element_eV": 5.66, "the_same_with_no_atom_moved_eV": 6.23, "element_as": "O₂ molecules", "change_of_net_moment_muB": 0.0}, "structure": {"cell": {"a": 7.351, "b": 9.45, "c": 6.007, "beta": 113.42}, "sites": [["Bi", "2a", 0, -0.0005, 0], ["Ga", "4c", 0.2248, 0.2219, 0.5557], ["Al", "2a", 0, 0.554, 0], ["B", "2b", 0, 0.4998, 0.5], ["B", "2b", 0, 0.9442, 0.5], ["B", "4c", 0.222, 0.2776, 0.0556], ["O", "2b", 0, 0.0896, 0.5], ["O", "2b", 0, 0.3535, 0.5], ["O", "4c", 0.0672, 0.5717, 0.3461], ["O", "4c", 0.0919, 0.8763, 0.3731], ["O", "4c", 0.1719, 0.2013, 0.2169], ["O", "4c", 0.1975, 0.421, 0.0286], ["O", "4c", 0.1999, 0.7031, 0.0842]], "relaxed_in": "r²SCAN", "starting_structure": "a calculated one from the Materials Project"}, "ground_state": {"method": "r²SCAN", "program": "dft", "energy_above_hull_meV_per_atom": 8, "magnetic_order": "none"}, "notes_on_the_results": {"notes": ["Of the sites that DFT relaxed, the cheapest is O4.", "Relaxing moves the nearest atom, B, by 0.16 Å inwards. The distances that shorten by 0.4 Å or more, to under 3.6 Å, are 1 B–Ga from 3.03 to 2.32 Å, 1 Ga–O from 3.60 to 3.05 Å and 1 Ga–O from 4.10 to 3.40 Å.", "The crystal's gap in r²SCAN is 4.57 eV, and the vacancy leaves 2.0 electrons in it, about 0.5 eV above the valence band, and 2.0 empty states in it, about 4.1 eV above the valence band.", "A learned potential (PET-OMat) gave DFT its first guesses, and found no other low minimum by pushing the atoms around this vacancy. From the undistorted crystal, DFT reached the same energy. Also relaxed: O5 from its first guess, 0.02 eV higher (its largest move is Ga's 0.58 Å, its shortest new contact is B–Ga at 2.31 Å and its highest filled level lies about 0.5 eV above the valence band); O5 from a pushed guess, 0.39 eV higher (its largest move is B's 0.81 Å, its shortest new contact is B–O at 1.47 Å and its highest filled level lies about 1.6 eV above the valence band); O2 from its first guess, 0.65 eV higher (its largest move is Ga's 0.66 Å, its shortest new contact is B–Ga at 2.29 Å and its highest filled level lies about 0.6 eV above the valence band); O3 from the undistorted crystal, 0.81 eV higher; O2 from a pushed guess, 1.20 eV higher; O3 from its first guess, 2.45 eV higher. Further sites were relaxed only with that potential, which can't rule out O1, O6 and O7.", "The remaining notes are on the crystal's structure and ground state.", "Without spin–orbit coupling, a wide gap in r²SCAN of an oxide of Bi is typically within about 10% of the measured edge of absorption."]}, "run_times": {"this_property": ["The learned potential PET-OMat, relaxations of a supercell with a vacancy (119 atoms, 7 defect positions): 2.8 min on 16 vCPUs (Intel Xeon).", "r²SCAN relaxation in a fixed cell, 11 runs (8 k-points): from 28 s (119 atoms, 5 steps) to 2.6 min (119 atoms, 20 steps) on 16 vCPUs, summing to 15 min.", "r²SCAN single point, 27 runs: from 24 s (119 atoms, 8 k-points) to 1.8 min (119 atoms, 3×3×3 k-mesh) on 16 vCPUs, summing to 23 min.", "r²SCAN single point (20 atoms, 48 k-points): 29 s on 4 vCPUs (Intel Xeon).", "Together these used 11 vCPU-hours.", "Its runs, timed or not, include those on the perfect crystal, but not any shared ones behind its element's energy."]}}